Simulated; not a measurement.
{"subject": "Diffusion of Sn along the (11-24)[1-100] symmetric tilt boundary of Ru (hcp)", "series": ["Solutes and the host's own atoms diffusing along the (11-24)[1-100] symmetric tilt boundary of Ru (hcp), in which the moving element changes", "Diffusion of Sn along grain boundaries of Ru (hcp), in which the boundary changes", "Diffusion of Sn along the (11-24)[1-100] symmetric tilt boundary of metals, in which the host changes"], "method": "Plane-wave PAW r²SCAN, at a cutoff of 450 eV, with no spin–orbit coupling, zero-point energy, tunnelling or entropy. The periodic cell has 120 sites and one defect, 8.3 Å from its images. Its size is fixed, as are the atoms at its second boundary, 12.9 Å away. The perfect crystal's cell has 96 sites, and meshes that are about as dense. A learned potential proposed the defect's forms and the hops between them, some of several atoms at once, within about 4.5 Å of the boundary. An optimiser of ours then relaxed on r²SCAN's forces the forms that might be lowest, and the forms and saddles of the lowest routes, aiming at 0.03 eV/Å, on 6 k-points and with a Gaussian smearing of 0.25 eV. Those runs had no spin. It passed by those of the host's hops that the potential, corrected by the case's DFT results, put about 0.3 eV or more under their route's top. Hops in which atoms pass from site to site in a ring round the cell were left out. Each relaxed hop was traced from end to end, in steps that move no atom by more than about 1 Å, so a short one may have no points but its ends and its top. No frequencies were calculated. Each energy is a single point on 34 k-points, with a search for lower electronic states, extrapolated from a smearing of 0.15 eV. There the program solves a few k-points and interpolates to the rest, and the search's trials take a coarser mesh. The other methods are such single points on r²SCAN's deciding structures, on 34 k-points, scaled to their own volume of Ru: PBEsol (360 eV, lengths × 0.9954) and RPBE (360 eV, lengths × 1.0116). Lengths, charges and moments are r²SCAN's. A route is a chain of hops that carries Sn on without end, at least partly along the named direction, and its migration barrier is its highest point over that defect's lowest form. A guest and its vacancy or extra atom travel together, within about half the cell's width, so routes on which they part are left out. Each activation energy counts from the lowest state in its own cell, so where the boundary binds the mover it can have a higher one than the crystal and still carry more. An activation energy adds the cost of forming that defect from the lowest state of Sn in the same cell, with the host's atoms taken from or given to the perfect crystal.", "known_errors": "In random cases without a gap, a second search, twice as hard and on another potential, changed the easiest direction's value by 0.03 eV on average (2% of the mean value), and by over 0.1 eV in 4 of 32, and the other direction's by 0.02 eV on average (1% of the mean value), and by over 0.1 eV in 3 of 32. In tests, mostly of metals' grain boundaries, a new search in a cell of about twice the area changed the easiest direction's value by 0.15 eV on average (8% of the mean value), and by over 0.1 eV in 7 of 12, and the other direction's by 0.13 eV on average (6% of the mean value), and by over 0.1 eV in 3 of 11. One ordered boundary or interface at 0 K isn't a real one, which is more disordered and has many routes.", "lab_check": "This sort missed its lab check, of activation energies in metals. Differences between guests in one metal were off by 0.41 eV, or 148% of their measured size. Differences between metals' self-diffusion were off by 0.50 eV, or 54% of their measured size. Most guests' measurements are of the triple product, which includes segregation, and were compared with the route's top over the guest in the perfect crystal. The median of three of our higher-energy boundaries stood for a polycrystal. Each was taken in its easiest direction, though a real polycrystal needs the harder ones too.", "clean_boundary": {"method": "r²SCAN", "crystal": "hcp", "disorientation_deg": 76.47, "energy_J_m2": 1.985, "excess_volume_A": 0.33, "work_of_separation_J_m2": 5.03, "roomiest_hole_radius_A": 2.19, "roomiest_hole_radius_in_the_bulk_A": 1.89, "repeat_in_coincidence_cells": 1, "found_by": "A search of 1,062 trials on interatomic potentials, ranked by the learned PET-MAD, varied the grains' slide, the boundary's number of atoms and its repeat, at the crystal's composition. r²SCAN relaxed the lowest candidates, and this is the lowest of those that ended soundly, or the simplest that ties with it."}, "in_the_perfect_crystal": [{"defect": "Sn on a site", "searched": {"PET-MAD": {"starts": 5, "forms": 1}, "r²SCAN": {"forms": 1}}, "forms": [{"form": "A", "Sn": {"neighbours_A": {"Ru": [2.72, 2.72, 2.72, 2.72, 2.72, 2.72, 2.76, 2.76, 2.76, 2.76, 2.76, 2.77]}, "next_atom_beyond_those_A": 3.78, "Voronoi_volume_A3": 14.5, "from_the_nearest_Ru_site_A": 0.0, "Bader_charge_e": 0.64}, "over_the_lowest_form_eV": {"r²SCAN": 0.0}}], "lowest_form_over_the_lowest_state_of_Sn_here_eV": {"r²SCAN": 0.0, "PBEsol": 0.0, "RPBE": 0.0}}, {"defect": "Sn in place of Ru, with one Ru vacancy", "searched": {"PET-MAD": {"starts": 40, "forms": 8, "paths": 30}, "r²SCAN": {"forms": 3, "paths": 3, "further_tops_looked_at": 3}}, "forms": [{"form": "A", "Sn": {"neighbours_A": {"Ru": [2.66, 2.66, 2.69, 2.69, 2.76, 2.76, 2.77, 2.82, 2.82, 2.83, 2.83]}, "next_atom_beyond_those_A": 3.67, "Voronoi_volume_A3": 16.1, "from_the_nearest_Ru_site_A": 0.16, "Bader_charge_e": 0.6}, "emptiest_Ru_site_before_it_was_emptied": {"neighbours_A": {"Ru": [2.64, 2.64, 2.64, 2.64, 2.64, 2.64, 2.7, 2.7, 2.7, 2.7, 2.7, 2.7]}, "next_atom_beyond_those_A": 3.78, "Voronoi_volume_A3": 13.5}, "nearest_atom_to_that_site_now_A": 2.48, "Sn_to_that_A": 2.48, "over_the_lowest_form_eV": {"r²SCAN": 0.0}}, {"form": "B", "Sn": {"neighbours_A": {"Ru": [2.68, 2.68, 2.7, 2.71, 2.71, 2.73, 2.77, 2.77, 2.81, 2.82, 2.9]}, "next_atom_beyond_those_A": 3.67, "Voronoi_volume_A3": 16.0, "from_the_nearest_Ru_site_A": 0.13, "Bader_charge_e": 0.59}, "emptiest_Ru_site_before_it_was_emptied": {"neighbours_A": {"Ru": [2.64, 2.64, 2.64, 2.64, 2.64, 2.64, 2.7, 2.7, 2.7, 2.7, 2.7, 2.7]}, "next_atom_beyond_those_A": 3.78, "Voronoi_volume_A3": 13.5}, "nearest_atom_to_that_site_now_A": 2.57, "Sn_to_that_A": 2.57, "over_the_lowest_form_eV": {"r²SCAN": 0.1}}], "lowest_form_over_the_lowest_state_of_Sn_here_eV": {"r²SCAN": 2.25, "PBEsol": 2.44, "RPBE": 2.1}, "main_hops": [{"hop": 1, "between_forms": ["B", "B"], "atoms_that_move_A": [["Sn", 2.44]], "Sn_at_the_top": {"neighbours_A": {"Ru": [2.46, 2.52, 2.52, 2.59, 2.9, 2.9, 2.91, 2.91]}, "next_atom_beyond_those_A": 3.49, "Voronoi_volume_A3": 17.8, "Bader_charge_e": 0.67}, "top_over_its_two_ends_eV": {"r²SCAN": [0.96, 0.96]}, "top_over_the_lowest_form_eV": {"r²SCAN": 1.06}}, {"hop": 2, "between_forms": ["B", "one that isn't listed"], "atoms_that_move_A": [["Ru", 2.6]], "Ru_at_the_top": {"neighbours_A": {"Ru": [2.38, 2.44, 2.44, 2.54, 2.79, 2.79, 2.84, 2.84]}, "next_atom_beyond_those_A": 3.42, "Voronoi_volume_A3": 16.8, "Bader_charge_e": 0.08}, "top_over_the_lowest_form_eV": {"r²SCAN": 2.52}}, {"hop": 3, "between_forms": ["B", "B"], "atoms_that_move_A": [["Ru", 2.8]], "Ru_at_the_top": {"neighbours_A": {"Ru": [2.35, 2.48, 2.48, 2.79, 2.79, 2.79, 2.79], "Sn": [2.63]}, "next_atom_beyond_those_A": 3.43, "Voronoi_volume_A3": 16.9, "Bader_charge_e": -0.01}, "top_over_its_two_ends_eV": {"r²SCAN": [2.44, 2.44]}, "top_over_the_lowest_form_eV": {"r²SCAN": 2.53}}], "lowest_route_in_any_direction": {"hops_in_a_repeat": 5, "repeat_A": 2.7, "highest_hop": 3, "migration_barrier_eV": {"r²SCAN": 2.53, "PBEsol": 2.62, "RPBE": 2.34}}}, {"defect": "Sn as an interstitial, or on a site beside an interstitial Ru atom", "not_calculated": "The learned potential put this defect's forms, and any routes that it found, over 1 eV above another's."}], "at_the_boundary": [{"defect": "Sn on a site", "searched": {"PET-MAD": {"starts": 22, "forms": 6}, "r²SCAN": {"forms": 1}}, "forms": [{"form": "A", "Sn": {"height_A": 0.0, "neighbours_A": {"Ru": [2.79, 2.79, 2.81, 2.81, 2.83, 2.83, 2.84, 2.84, 2.86, 2.86, 2.86, 2.87]}, "next_atom_beyond_those_A": 3.74, "Voronoi_volume_A3": 16.7, "from_the_nearest_Ru_site_A": 0.04, "Bader_charge_e": 0.53}, "over_the_lowest_form_eV": {"r²SCAN": 0.0}}], "lowest_form_over_the_lowest_state_of_Sn_here_eV": {"r²SCAN": 0.0, "PBEsol": 0.0, "RPBE": 0.0}}, {"defect": "Sn in place of Ru, with one Ru vacancy", "searched": {"PET-MAD": {"starts": 194, "forms": 172, "paths": 561}, "r²SCAN": {"forms": 17, "paths": 16, "further_tops_looked_at": 12}}, "forms": [{"form": "A", "Sn": {"height_A": 0.05, "neighbours_A": {"Ru": [2.64, 2.65, 2.68]}, "next_atom_beyond_those_A": 3.08, "Voronoi_volume_A3": 19.5, "from_the_nearest_Ru_site_A": 1.11, "Bader_charge_e": 0.6}, "emptiest_Ru_site_before_it_was_emptied": {"height_A": 1.16, "neighbours_A": {"Ru": [2.32, 2.52, 2.55, 2.57, 2.61, 2.63, 2.64, 2.79, 2.8, 2.83]}, "next_atom_beyond_those_A": 3.63, "Voronoi_volume_A3": 14.0}, "nearest_atom_to_that_site_now_A": 1.21, "Sn_to_that_A": 1.21, "over_the_lowest_form_eV": {"r²SCAN": 0.0}}, {"form": "B", "Sn": {"height_A": 1.19, "neighbours_A": {"Ru": [2.62, 2.67, 2.72, 2.81, 2.84, 2.93, 2.93, 3.01, 3.04, 3.24, 3.28, 3.29]}, "next_atom_beyond_those_A": 3.39, "Voronoi_volume_A3": 17.9, "from_the_nearest_Ru_site_A": 0.81, "Bader_charge_e": 0.6}, "emptiest_Ru_site_before_it_was_emptied": {"height_A": 1.16, "neighbours_A": {"Ru": [2.32, 2.52, 2.55, 2.57, 2.61, 2.63, 2.64, 2.79, 2.8, 2.83]}, "next_atom_beyond_those_A": 3.63, "Voronoi_volume_A3": 14.0}, "nearest_atom_to_that_site_now_A": 2.01, "Sn_to_that_A": 2.01, "over_the_lowest_form_eV": {"r²SCAN": 0.61}}, {"form": "C", "Sn": {"height_A": 1.4, "neighbours_A": {"Ru": [2.65, 2.65, 2.73, 2.73, 2.8, 2.84, 2.99, 3.09, 3.1, 3.1, 3.21, 3.29]}, "next_atom_beyond_those_A": 3.49, "Voronoi_volume_A3": 17.8, "from_the_nearest_Ru_site_A": 0.49, "Bader_charge_e": 0.59}, "emptiest_Ru_site_before_it_was_emptied": {"height_A": 1.16, "neighbours_A": {"Ru": [2.32, 2.52, 2.55, 2.57, 2.61, 2.63, 2.64, 2.79, 2.8, 2.83]}, "next_atom_beyond_those_A": 3.63, "Voronoi_volume_A3": 14.0}, "nearest_atom_to_that_site_now_A": 2.09, "Sn_to_that_A": 2.29, "over_the_lowest_form_eV": {"r²SCAN": 0.79}}, {"form": "D", "Sn": {"height_A": 1.6, "neighbours_A": {"Ru": [2.64, 2.72, 2.72, 2.73, 2.75, 2.8, 2.81, 2.83, 2.86, 2.86, 2.87]}, "next_atom_beyond_those_A": 3.43, "Voronoi_volume_A3": 16.1, "from_the_nearest_Ru_site_A": 0.21, "Bader_charge_e": 0.61}, "emptiest_Ru_site_before_it_was_emptied": {"height_A": 1.16, "neighbours_A": {"Ru": [2.32, 2.52, 2.55, 2.57, 2.61, 2.63, 2.64, 2.79, 2.8, 2.83]}, "next_atom_beyond_those_A": 3.63, "Voronoi_volume_A3": 14.0}, "nearest_atom_to_that_site_now_A": 2.06, "Sn_to_that_A": 4.61, "over_the_lowest_form_eV": {"r²SCAN": 1.38}}, {"form": "E", "Sn": {"height_A": 1.18, "neighbours_A": {"Ru": [2.45, 2.58, 2.62, 2.67, 2.72, 2.72, 2.76, 2.8, 2.84, 2.85]}, "next_atom_beyond_those_A": 3.57, "Voronoi_volume_A3": 15.2, "from_the_nearest_Ru_site_A": 0.02, "Bader_charge_e": 0.56}, "emptiest_Ru_site_before_it_was_emptied": {"height_A": 1.16, "neighbours_A": {"Ru": [2.32, 2.52, 2.55, 2.57, 2.61, 2.63, 2.64, 2.79, 2.8, 2.83]}, "next_atom_beyond_those_A": 3.63, "Voronoi_volume_A3": 14.0}, "nearest_atom_to_that_site_now_A": 2.06, "Sn_to_that_A": 3.79, "over_the_lowest_form_eV": {"r²SCAN": 1.41}}, {"form": "F", "Sn": {"height_A": 1.17, "neighbours_A": {"Ru": [2.45, 2.58, 2.63, 2.63, 2.71, 2.75, 2.76, 2.82, 2.82, 2.85]}, "next_atom_beyond_those_A": 3.55, "Voronoi_volume_A3": 15.1, "from_the_nearest_Ru_site_A": 0.01, "Bader_charge_e": 0.58}, "emptiest_Ru_site_before_it_was_emptied": {"height_A": 1.16, "neighbours_A": {"Ru": [2.32, 2.52, 2.55, 2.57, 2.61, 2.63, 2.64, 2.79, 2.8, 2.83]}, "next_atom_beyond_those_A": 3.63, "Voronoi_volume_A3": 14.0}, "nearest_atom_to_that_site_now_A": 1.23, "Sn_to_that_A": 4.68, "host_atoms_well_off_their_sites": 1, "over_the_lowest_form_eV": {"r²SCAN": 1.42}}, {"form": "G", "Sn": {"height_A": 1.17, "neighbours_A": {"Ru": [2.45, 2.58, 2.63, 2.66, 2.69, 2.73, 2.78, 2.8, 2.85, 2.87]}, "next_atom_beyond_those_A": 3.59, "Voronoi_volume_A3": 15.2, "from_the_nearest_Ru_site_A": 0.04, "Bader_charge_e": 0.56}, "emptiest_Ru_site_before_it_was_emptied": {"height_A": 1.16, "neighbours_A": {"Ru": [2.32, 2.52, 2.55, 2.57, 2.61, 2.63, 2.64, 2.79, 2.8, 2.83]}, "next_atom_beyond_those_A": 3.63, "Voronoi_volume_A3": 14.0}, "nearest_atom_to_that_site_now_A": 2.05, "Sn_to_that_A": 3.75, "over_the_lowest_form_eV": {"r²SCAN": 1.43}}, {"form": "H", "Sn": {"height_A": 1.2, "neighbours_A": {"Ru": [2.46, 2.58, 2.62, 2.71, 2.72, 2.75, 2.76, 2.76, 2.89, 2.9]}, "next_atom_beyond_those_A": 3.52, "Voronoi_volume_A3": 15.4, "from_the_nearest_Ru_site_A": 0.05, "Bader_charge_e": 0.55}, "emptiest_Ru_site_before_it_was_emptied": {"height_A": 1.16, "neighbours_A": {"Ru": [2.32, 2.52, 2.55, 2.57, 2.61, 2.63, 2.64, 2.79, 2.8, 2.83]}, "next_atom_beyond_those_A": 3.63, "Voronoi_volume_A3": 14.0}, "nearest_atom_to_that_site_now_A": 1.87, "Sn_to_that_A": 3.74, "host_atoms_well_off_their_sites": 1, "over_the_lowest_form_eV": {"r²SCAN": 1.94}}, {"form": "I", "Sn": {"height_A": 1.53, "neighbours_A": {"Ru": [2.65, 2.72, 2.74, 2.76, 2.77, 2.79, 2.82, 2.85, 2.95, 2.95, 2.96]}, "next_atom_beyond_those_A": 3.36, "Voronoi_volume_A3": 16.6, "from_the_nearest_Ru_site_A": 0.29, "Bader_charge_e": 0.6}, "emptiest_Ru_site_before_it_was_emptied": {"height_A": 1.78, "neighbours_A": {"Ru": [2.6, 2.61, 2.63, 2.64, 2.66, 2.68, 2.68, 2.69, 2.75, 2.76, 2.8]}, "next_atom_beyond_those_A": 3.56, "Voronoi_volume_A3": 14.6}, "nearest_atom_to_that_site_now_A": 2.35, "Sn_to_that_A": 3.74, "over_the_lowest_form_eV": {"r²SCAN": 2.13}}], "lowest_form_over_the_lowest_state_of_Sn_here_eV": {"r²SCAN": 0.75, "PBEsol": 0.68, "RPBE": 0.59}, "main_hops": [{"hop": 1, "between_forms": ["E", "C"], "atoms_that_move_A": [["Ru", 2.73], ["Sn", 2.29]], "Sn_at_the_top": {"height_A": 1.21, "neighbours_A": {"Ru": [2.47, 2.59, 2.6, 2.62, 2.76, 2.86, 2.87, 2.91, 2.96, 3.03]}, "next_atom_beyond_those_A": 3.45, "Voronoi_volume_A3": 16.4, "Bader_charge_e": 0.54}, "top_over_its_two_ends_eV": {"r²SCAN": [0.67, 1.3]}, "top_over_the_lowest_form_eV": {"r²SCAN": 2.09}}, {"hop": 2, "between_forms": ["H", "G"], "atoms_that_move_A": [["Ru", 2.46], ["Ru", 1.89]], "Ru_at_the_top": {"height_A": 1.28, "neighbours_A": {"Ru": [2.42, 2.48, 2.48, 2.54, 2.55, 2.55, 2.62, 2.78]}, "next_atom_beyond_those_A": 3.23, "Voronoi_volume_A3": 14.7, "Bader_charge_e": -0.01}, "top_over_its_two_ends_eV": {"r²SCAN": [0.35, 0.86]}, "top_over_the_lowest_form_eV": {"r²SCAN": 2.3}}, {"hop": 3, "between_forms": ["B", "G"], "atoms_that_move_A": [["Ru", 2.75], ["Sn", 1.97]], "Sn_at_the_top": {"height_A": 1.21, "neighbours_A": {"Ru": [2.47, 2.53, 2.63, 2.71, 2.72, 2.75, 2.78, 2.92, 2.95, 2.99]}, "next_atom_beyond_those_A": 3.39, "Voronoi_volume_A3": 15.8, "Bader_charge_e": 0.56}, "top_over_its_two_ends_eV": {"r²SCAN": [1.7, 0.88]}, "top_over_the_lowest_form_eV": {"r²SCAN": 2.31}}, {"hop": 4, "between_forms": ["D", "I"], "atoms_that_move_A": [["Ru", 2.56]], "Ru_at_the_top": {"height_A": 1.17, "neighbours_A": {"Ru": [2.42, 2.45, 2.55, 2.57, 2.69, 2.74, 2.8, 2.85]}, "next_atom_beyond_those_A": 3.25, "Voronoi_volume_A3": 16.4, "Bader_charge_e": 0.01}, "top_over_its_two_ends_eV": {"r²SCAN": [0.97, 0.22]}, "top_over_the_lowest_form_eV": {"r²SCAN": 2.35}}, {"hop": 5, "between_forms": ["H", "F"], "atoms_that_move_A": [["Ru", 2.56], ["Ru", 1.89], ["Ru", 1.1]], "Ru_at_the_top": {"height_A": 1.18, "neighbours_A": {"Ru": [2.36, 2.5, 2.51, 2.63, 2.66, 2.75, 2.84, 2.86, 2.87]}, "next_atom_beyond_those_A": 3.14, "Voronoi_volume_A3": 15.4, "Bader_charge_e": 0.0}, "top_over_its_two_ends_eV": {"r²SCAN": [0.5, 1.02]}, "top_over_the_lowest_form_eV": {"r²SCAN": 2.44}}], "lowest_route_along_[1-100]": {"hops_in_a_repeat": 12, "repeat_A": {"[1-100]": 4.68, "[22-4-3]": 0.0}, "highest_hop": 4, "migration_barrier_eV": {"r²SCAN": 2.35, "PBEsol": 2.54, "RPBE": 2.26}}, "lowest_route_along_[22-4-3]": {"hops_in_a_repeat": 18, "repeat_A": {"[1-100]": 0.0, "[22-4-3]": 6.89}, "highest_hop": 5, "migration_barrier_eV": {"r²SCAN": 2.44, "PBEsol": 2.66, "RPBE": 2.37}}}, {"defect": "Sn as an interstitial, or on a site beside an interstitial Ru atom", "searched": {"PET-MAD": {"starts": 137, "forms": 48, "paths": 620}, "r²SCAN": {"forms": 13, "paths": 6, "further_tops_looked_at": 2}}, "forms": [{"form": "A", "Sn": {"height_A": 0.0, "neighbours_A": {"Ru": [2.63, 2.72, 2.72, 2.77, 2.77, 2.8, 2.81, 2.93, 2.94, 3.03, 3.03, 3.09, 3.09]}, "next_atom_beyond_those_A": 3.54, "Voronoi_volume_A3": 16.3, "from_the_nearest_Ru_site_A": 0.23, "Bader_charge_e": 0.59}, "Ru_atom_farthest_off_a_site": {"height_A": 0.0, "neighbours_A": {"Ru": [2.36, 2.36, 2.46, 2.46, 2.52, 2.52, 2.6, 2.78], "Sn": [2.63]}, "next_atom_beyond_those_A": 3.13, "Voronoi_volume_A3": 12.5, "from_the_nearest_Ru_site_A": 2.07}, "Sn_to_that_A": 2.63, "host_atoms_well_off_their_sites": 1, "over_the_lowest_form_eV": {"r²SCAN": 0.0}}, {"form": "B", "Sn": {"height_A": 0.0, "neighbours_A": {"Ru": [2.69, 2.76, 2.76, 2.78, 2.78, 2.83, 2.83, 2.89, 2.89, 3.07, 3.07, 3.09, 3.1]}, "next_atom_beyond_those_A": 3.55, "Voronoi_volume_A3": 16.9, "from_the_nearest_Ru_site_A": 0.17, "Bader_charge_e": 0.58}, "Ru_atom_farthest_off_a_site": {"height_A": 0.0, "neighbours_A": {"Ru": [2.35, 2.36, 2.47, 2.48, 2.52, 2.52, 2.52, 2.75], "Sn": [2.69]}, "next_atom_beyond_those_A": 3.14, "Voronoi_volume_A3": 12.5, "from_the_nearest_Ru_site_A": 2.04}, "Sn_to_that_A": 2.69, "host_atoms_well_off_their_sites": 1, "over_the_lowest_form_eV": {"r²SCAN": 0.0}}, {"form": "C", "Sn": {"height_A": 0.0, "neighbours_A": {"Ru": [2.77, 2.77, 2.78, 2.78, 2.79, 2.88, 2.88, 2.89, 2.89, 2.96, 2.96, 2.99, 3.0]}, "next_atom_beyond_those_A": 3.8, "Voronoi_volume_A3": 16.8, "from_the_nearest_Ru_site_A": 0.1, "Bader_charge_e": 0.59}, "Ru_atom_farthest_off_a_site": {"height_A": 0.0, "neighbours_A": {"Ru": [2.35, 2.35, 2.46, 2.46, 2.54, 2.54, 2.54, 2.6], "Sn": [2.79]}, "next_atom_beyond_those_A": 3.17, "Voronoi_volume_A3": 12.4, "from_the_nearest_Ru_site_A": 2.03}, "Sn_to_that_A": 2.79, "host_atoms_well_off_their_sites": 1, "over_the_lowest_form_eV": {"r²SCAN": 0.06}}, {"form": "D", "Sn": {"height_A": 1.21, "neighbours_A": {"Ru": [2.52, 2.54, 2.56, 2.56, 2.66, 2.68, 2.7, 2.81, 3.0, 3.11, 3.12]}, "next_atom_beyond_those_A": 3.42, "Voronoi_volume_A3": 15.0, "from_the_nearest_Ru_site_A": 0.31, "Bader_charge_e": 0.61}, "Ru_atom_farthest_off_a_site": {"height_A": 0.06, "neighbours_A": {"Ru": [2.32, 2.37, 2.48, 2.5, 2.5, 2.53, 2.63, 2.73], "Sn": [2.56]}, "next_atom_beyond_those_A": 3.07, "Voronoi_volume_A3": 12.4, "from_the_nearest_Ru_site_A": 2.01}, "Sn_to_that_A": 2.56, "host_atoms_well_off_their_sites": 1, "over_the_lowest_form_eV": {"r²SCAN": 0.55}}, {"form": "E", "Sn": {"height_A": 1.78, "neighbours_A": {"Ru": [2.61, 2.62, 2.65, 2.75, 2.76, 2.77, 2.85, 2.9, 2.92, 2.94, 3.05]}, "next_atom_beyond_those_A": 3.32, "Voronoi_volume_A3": 16.4, "from_the_nearest_Ru_site_A": 0.26, "Bader_charge_e": 0.63}, "Ru_atom_farthest_off_a_site": {"height_A": 0.02, "neighbours_A": {"Ru": [2.4, 2.43, 2.54, 2.55, 2.56, 2.61, 2.71, 2.82]}, "next_atom_beyond_those_A": 3.11, "Voronoi_volume_A3": 14.6, "from_the_nearest_Ru_site_A": 1.91}, "Sn_to_that_A": 3.63, "host_atoms_well_off_their_sites": 4, "over_the_lowest_form_eV": {"r²SCAN": 0.95}}, {"form": "F", "Sn": {"height_A": 1.32, "neighbours_A": {"Ru": [2.52, 2.55, 2.61, 2.63, 2.64, 2.71, 2.77, 2.82, 2.96]}, "next_atom_beyond_those_A": 3.43, "Voronoi_volume_A3": 16.1, "from_the_nearest_Ru_site_A": 1.21, "Bader_charge_e": 0.62}, "Ru_atom_farthest_off_a_site": {"height_A": 0.03, "neighbours_A": {"Ru": [2.39, 2.41, 2.58, 2.61, 2.64, 2.73, 2.75], "Sn": [2.71]}, "next_atom_beyond_those_A": 3.11, "Voronoi_volume_A3": 15.1, "from_the_nearest_Ru_site_A": 1.92}, "Sn_to_that_A": 2.71, "host_atoms_well_off_their_sites": 3, "over_the_lowest_form_eV": {"r²SCAN": 1.14}}, {"form": "G", "Sn": {"height_A": 0.0, "neighbours_A": {"Ru": [2.41, 2.41, 2.54, 2.55, 2.57, 2.57, 2.64, 2.66, 2.78]}, "next_atom_beyond_those_A": 3.15, "Voronoi_volume_A3": 13.2, "from_the_nearest_Ru_site_A": 2.02, "Bader_charge_e": 0.58}, "over_the_lowest_form_eV": {"r²SCAN": 1.21}}], "lowest_form_over_the_lowest_state_of_Sn_here_eV": {"r²SCAN": 1.47, "PBEsol": 1.51, "RPBE": 1.33}, "main_hops": [{"hop": 1, "between_forms": ["E", "F"], "atoms_that_move_A": [["Ru", 1.65], ["Sn", 1.19], ["Ru", 0.9]], "Sn_at_the_top": {"height_A": 1.88, "neighbours_A": {"Ru": [2.49, 2.58, 2.59, 2.72, 2.78, 2.86, 2.9, 2.93, 2.95, 3.0, 3.07]}, "next_atom_beyond_those_A": 3.44, "Voronoi_volume_A3": 16.3, "Bader_charge_e": 0.64}, "top_over_its_two_ends_eV": {"r²SCAN": [1.32, 1.13]}, "top_over_the_lowest_form_eV": {"r²SCAN": 2.27}}, {"hop": 2, "between_forms": ["G", "D"], "atoms_that_move_A": [["Sn", 2.24], ["Ru", 2.18]], "Sn_at_the_top": {"height_A": 0.25, "neighbours_A": {"Ru": [2.4, 2.46, 2.59, 2.62, 2.67, 2.68, 2.69, 2.76, 2.86, 2.99]}, "next_atom_beyond_those_A": 3.24, "Voronoi_volume_A3": 14.5, "Bader_charge_e": 0.62}, "top_over_its_two_ends_eV": {"r²SCAN": [1.15, 1.81]}, "top_over_the_lowest_form_eV": {"r²SCAN": 2.36}}], "lowest_route_along_[1-100]": {"highest_hop": 2, "migration_barrier_eV": {"r²SCAN": 2.36, "PBEsol": 2.38, "RPBE": 2.2}}, "lowest_route_along_[22-4-3]": {"highest_hop": 1, "migration_barrier_eV": {"r²SCAN": 2.27, "PBEsol": 2.38, "RPBE": 2.1}}}], "result": {"in the perfect crystal": {"carried_in_r²SCAN_by": "Sn in place of Ru, with one Ru vacancy", "activation_energy_eV": {"r²SCAN": 4.78, "PBEsol": 5.06, "RPBE": 4.44}}, "along [1-100]": {"carried_in_r²SCAN_by": "Sn in place of Ru, with one Ru vacancy", "activation_energy_eV": {"r²SCAN": 3.1, "PBEsol": 3.22, "RPBE": 2.84}}, "along [22-4-3]": {"carried_in_r²SCAN_by": "Sn in place of Ru, with one Ru vacancy", "activation_energy_eV": {"r²SCAN": 3.19, "PBEsol": 3.34, "RPBE": 2.96}}, "segregation_energy_eV_negative_if_bound": {"r²SCAN": -1.12, "PBEsol": -1.18, "RPBE": -1.08}, "easiest_top_over_the_lowest_state_in_the_perfect_crystal_eV": {"r²SCAN": 1.97, "PBEsol": 2.04, "RPBE": 1.76}, "easiest_direction_less_the_perfect_crystal_eV": {"r²SCAN": -1.69, "PBEsol": -1.83, "RPBE": -1.6}, "agreement": "The methods agree on the sign. In r²SCAN, PBEsol and RPBE the activation energy is lower along the boundary. They span 0.23 eV, or 13% of the largest.", "with_the_segregation_energy_counted": {"about": "That difference plus the segregation energy is the change in the activation energy of the flux of Sn, while it's dilute and in equilibrium with the perfect crystal. A strongly bound one soon fills its sites, and then gains less.", "easiest_direction_less_the_perfect_crystal_eV": {"r²SCAN": -2.81, "PBEsol": -3.01, "RPBE": -2.68}, "agreement": "The methods agree on the sign. In r²SCAN, PBEsol and RPBE that flux has a lower activation energy along the boundary. They span 0.33 eV, or 11% of the largest."}, "log10_rates": {"about": "The common logarithm of (kT/h) exp(−E/kT), per second, with that activation energy as E. The prefactor is assumed, and entropies and correlation are left out, so it may be off by a few powers of ten.", "at_100_C": {"easiest direction": {"r²SCAN": -29.0, "PBEsol": -30.6, "RPBE": -25.5, "spread": 5.1}, "perfect crystal": {"r²SCAN": -51.7, "PBEsol": -55.4, "RPBE": -47.1, "spread": 8.3}}, "at_400_C": {"easiest direction": {"r²SCAN": -10.1, "PBEsol": -11.0, "RPBE": -8.1, "spread": 2.9}, "perfect crystal": {"r²SCAN": -22.6, "PBEsol": -24.7, "RPBE": -20.1, "spread": 4.6}}}}, "structures": {"of": "Sn in place of Ru, with one Ru vacancy, at the boundary, relaxed in r²SCAN", "cell_A": [[4.6836, -6.8859, 0.0], [4.6836, 6.8859, 0.0], [0.0, 0.0, 25.7668]], "boundary_at_z_A": 12.88, "symbols": "Ru Ru Ru Ru Ru Ru Ru Ru Ru Ru Ru Ru Ru Ru Ru Ru Ru Ru Ru Ru Ru Ru Ru Ru Ru Ru Ru Ru Ru Ru Ru Ru Ru Ru Ru Ru Ru Ru Ru Ru Ru Ru Ru Ru Ru Ru Ru Ru Ru Ru Ru Ru Ru Ru Ru Ru Ru Ru Ru Ru Ru Ru Ru Ru Ru Ru Ru Ru Ru Ru Ru Ru Ru Ru Ru Ru Ru Ru Ru Ru Ru Ru Ru Ru Ru Ru Ru Ru Ru Ru Ru Ru Ru Ru Ru Ru Ru Ru Ru Ru Ru Ru Ru Ru Ru Ru Ru Ru Ru Ru Ru Ru Ru Ru Ru Ru Ru Ru Sn", "lowest_form_A": [[2.74, 0.72, 0.0], [4.29, 4.16, 0.0], [0.39, 1.71, 1.16], [1.95, 5.15, 1.16], [4.28, 6.17, 1.78], [2.75, 2.72, 1.78], [2.75, 2.72, 23.99], [4.28, 6.17, 23.99], [1.95, 5.15, 24.6], [0.39, 1.71, 24.6], [7.42, 0.72, 0.0], [8.97, 4.16, 0.0], [5.08, 1.71, 1.16], [6.63, 5.15, 1.16], [8.96, 6.17, 1.78], [7.43, 2.72, 1.78], [7.43, 2.72, 23.99], [8.96, 6.17, 23.99], [6.63, 5.15, 24.6], [5.08, 1.71, 24.6], [1.98, 0.39, 2.62], [0.36, 3.83, 2.62], [4.26, 1.45, 3.57], [2.77, 4.89, 3.56], [0.39, 5.96, 4.34], [1.95, 2.51, 4.35], [2.73, 0.13, 5.2], [4.3, 3.56, 5.21], [1.94, 4.64, 6.02], [0.39, 1.2, 6.02], [2.73, 2.25, 6.9], [4.28, 5.69, 6.88], [0.4, 3.3, 7.71], [1.96, 6.77, 7.71], [2.73, 4.36, 8.57], [4.29, 0.92, 8.58], [0.43, 5.44, 9.33], [1.95, 2.01, 9.42], [2.7, 6.53, 10.3], [4.26, 3.04, 10.27], [1.93, 4.16, 11.09], [0.38, 0.7, 11.14], [4.28, 5.15, 11.72], [1.96, 6.17, 12.88], [0.29, 2.78, 12.88], [4.28, 5.15, 14.05], [2.7, -0.37, 15.5], [0.38, 0.7, 14.63], [1.93, 4.16, 14.68], [2.7, 6.53, 15.47], [4.26, 3.04, 15.5], [0.43, 5.44, 16.43], [1.95, 2.01, 16.35], [4.29, 0.92, 17.19], [2.73, 4.36, 17.19], [1.97, 6.77, 18.06], [0.4, 3.3, 18.05], [2.73, 2.25, 18.86], [4.29, 5.69, 18.89], [1.95, 4.64, 19.74], [0.4, 1.2, 19.74], [4.3, 3.56, 20.56], [2.73, 0.13, 20.56], [1.96, 2.51, 21.42], [0.39, 5.96, 21.43], [4.26, 1.45, 22.2], [2.77, 4.89, 22.2], [1.98, 0.39, 23.14], [0.36, 3.83, 23.14], [6.66, 0.39, 2.62], [5.04, 3.83, 2.62], [8.94, 1.45, 3.56], [7.45, 4.89, 3.57], [5.07, 5.96, 4.34], [6.63, 2.52, 4.34], [7.41, 0.12, 5.2], [8.98, 3.57, 5.2], [6.63, 4.64, 6.02], [5.08, 1.2, 6.02], [7.42, 2.25, 6.88], [8.98, 5.68, 6.89], [5.06, 3.32, 7.71], [6.64, 6.76, 7.71], [7.42, 4.39, 8.57], [8.97, 0.92, 8.58], [5.1, 5.43, 9.33], [6.59, 2.01, 9.32], [7.38, 6.52, 10.26], [9.01, 3.06, 10.27], [6.61, 4.17, 11.08], [5.08, 0.71, 11.11], [7.41, 1.76, 11.72], [8.96, 5.2, 11.71], [6.61, 6.09, 12.88], [5.16, 2.78, 12.88], [8.96, 5.19, 14.05], [7.41, 1.76, 14.05], [5.09, 0.71, 14.66], [6.61, 4.17, 14.69], [9.02, 3.06, 15.5], [5.1, 5.43, 16.43], [6.6, 2.01, 16.44], [8.98, 0.92, 17.19], [7.42, 4.39, 17.2], [6.64, 6.76, 18.05], [5.06, 3.32, 18.06], [7.42, 2.25, 18.89], [8.98, 5.68, 18.88], [6.63, 4.64, 19.74], [5.08, 1.2, 19.74], [8.99, 3.57, 20.57], [7.41, 0.12, 20.56], [6.64, 2.52, 21.42], [5.07, 5.96, 21.42], [8.94, 1.45, 22.2], [7.45, 4.89, 22.2], [6.66, 0.39, 23.15], [5.04, 3.83, 23.14], [2.73, 1.75, 12.94]], "top_of_the_easiest_route_A": [[2.74, 0.72, 0.0], [4.29, 4.16, 0.0], [0.39, 1.71, 1.16], [1.95, 5.15, 1.16], [4.28, 6.17, 1.78], [2.75, 2.72, 1.78], [2.75, 2.72, 23.99], [4.28, 6.17, 23.99], [1.95, 5.15, 24.6], [0.39, 1.71, 24.6], [7.42, 0.72, 0.0], [8.97, 4.16, 0.0], [5.08, 1.71, 1.16], [6.63, 5.15, 1.16], [8.96, 6.17, 1.78], [7.43, 2.72, 1.78], [7.43, 2.72, 23.99], [8.96, 6.17, 23.99], [6.63, 5.15, 24.6], [5.08, 1.71, 24.6], [1.99, 0.39, 2.62], [0.37, 3.83, 2.62], [4.27, 1.45, 3.56], [2.78, 4.88, 3.55], [0.41, 5.94, 4.35], [1.97, 2.5, 4.35], [2.75, 0.11, 5.19], [4.33, 3.56, 5.2], [1.98, 4.63, 6.0], [0.43, 1.18, 6.03], [2.77, 2.23, 6.89], [4.33, 5.67, 6.85], [0.43, 3.31, 7.72], [1.99, 6.72, 7.68], [2.78, 4.35, 8.5], [4.36, 0.95, 8.62], [0.46, 5.46, 9.29], [1.95, 1.93, 9.34], [2.73, 6.41, 10.12], [4.47, 3.08, 10.28], [-1.15, 1.2, 11.71], [3.01, 1.47, 11.67], [4.56, 5.6, 11.73], [1.96, 6.24, 12.98], [0.29, 2.88, 13.01], [4.21, 5.19, 14.03], [2.62, 1.81, 13.97], [0.34, 0.73, 14.64], [1.9, 4.19, 14.72], [2.64, 6.56, 15.5], [4.24, 3.07, 15.53], [0.36, 5.47, 16.44], [1.86, 2.03, 16.44], [4.24, 0.95, 17.2], [2.68, 4.41, 17.23], [1.91, 6.79, 18.07], [0.33, 3.34, 18.07], [2.7, 2.27, 18.89], [4.25, 5.71, 18.89], [1.91, 4.66, 19.76], [0.36, 1.21, 19.75], [4.27, 3.58, 20.57], [2.7, 0.14, 20.58], [1.93, 2.52, 21.43], [0.36, 5.97, 21.43], [4.24, 1.46, 22.2], [2.75, 4.9, 22.2], [1.97, 0.39, 23.15], [0.35, 3.84, 23.15], [6.67, 0.39, 2.62], [5.05, 3.83, 2.62], [8.96, 1.45, 3.56], [7.47, 4.89, 3.56], [5.1, 5.94, 4.34], [6.66, 2.5, 4.35], [7.44, 0.12, 5.19], [9.01, 3.55, 5.2], [6.66, 4.61, 6.02], [5.11, 1.18, 6.03], [7.46, 2.23, 6.88], [9.01, 5.69, 6.85], [5.14, 3.28, 7.74], [6.7, 6.75, 7.7], [7.48, 4.34, 8.55], [9.05, 0.94, 8.57], [5.17, 5.39, 9.28], [6.78, 1.99, 9.45], [7.32, 6.44, 10.19], [9.05, 3.1, 10.23], [6.72, 4.12, 11.14], [5.42, 0.85, 11.26], [9.04, 5.37, 11.7], [6.75, 6.22, 12.91], [5.04, 2.84, 12.96], [8.9, 5.17, 14.07], [7.3, 1.84, 13.85], [5.01, 0.75, 14.62], [6.58, 4.18, 14.68], [7.32, 6.56, 15.5], [8.91, 3.05, 15.53], [5.04, 5.46, 16.42], [6.55, 2.03, 16.4], [8.92, 0.95, 17.2], [7.36, 4.4, 17.22], [6.6, 6.78, 18.07], [5.03, 3.33, 18.06], [7.38, 2.27, 18.88], [8.93, 5.71, 18.89], [6.6, 4.66, 19.76], [5.04, 1.22, 19.75], [8.96, 3.58, 20.57], [7.38, 0.14, 20.57], [6.62, 2.52, 21.43], [5.05, 5.97, 21.43], [8.92, 1.46, 22.2], [7.44, 4.9, 22.2], [6.66, 0.39, 23.15], [5.03, 3.84, 23.15], [2.15, 4.01, 11.4]]}, "run_times": ["search for forms and paths on the learned potential PET-MAD, 22 runs (95 to 121 atoms): 2 to 2,326 s each on 8 vCPUs (AMD EPYC, Intel Xeon).", "search for forms and paths on the learned potential PET-MAD, 2 runs (119 to 121 atoms): 2,004 to 2,396 s each on 16 vCPUs (AMD EPYC).", "force constants on the learned potential PET-MAD, from which DFT's optimiser starts, 18 runs (119 to 121 atoms): 33 to 235 s each on 8 vCPUs (AMD EPYC, Intel Xeon).", "r²SCAN relaxations of forms, paths and saddles in the DFT code, 22 runs (119 to 121 atoms): 12 to 200 s each on one H100.", "r²SCAN single point, with a search for lower electronic states, in the DFT code, 24 runs (119 to 121 atoms): 40 to 59 s each on one H100.", "PBEsol stresses of the perfect crystal, for its lattice, in the DFT code (2 atoms): 13 s on 16 vCPUs (AMD EPYC).", "PBEsol single point, with a search for lower electronic states, in the DFT code, 9 runs (119 to 121 atoms): 20 to 32 s each on one H100.", "RPBE stresses of the perfect crystal, for its lattice, in the DFT code (2 atoms): 13 s on 16 vCPUs (AMD EPYC).", "RPBE single point, with a search for lower electronic states, in the DFT code, 9 runs (119 to 121 atoms): 21 to 33 s each on one H100.", "r²SCAN single point, with a search for lower electronic states, in the DFT code (120 atoms): 45 s on one H200.", "PBEsol single point, with a search for lower electronic states, in the DFT code (120 atoms): 21 s on one H200.", "RPBE single point, with a search for lower electronic states, in the DFT code (120 atoms): 20 s on one H200.", "r²SCAN relaxations of forms, paths and saddles in the DFT code, 7 runs (95 to 96 atoms): 186 to 568 s each on 8 vCPUs (AMD EPYC, AMD EPYC 9755).", "r²SCAN single point, with a search for lower electronic states, in the DFT code, 7 runs (95 to 96 atoms): 676 to 1,143 s each on 8 vCPUs (AMD EPYC, AMD EPYC 9755).", "PBEsol single point, with a search for lower electronic states, in the DFT code, 5 runs (95 to 96 atoms): 238 to 513 s each on 8 vCPUs (AMD EPYC, AMD EPYC 9755).", "RPBE single point, with a search for lower electronic states, in the DFT code, 5 runs (95 to 96 atoms): 251 to 523 s each on 8 vCPUs (AMD EPYC, AMD EPYC 9755)."]}